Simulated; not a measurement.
{"formula": "C11H9CeN2O7", "space_group": "P-1", "property": "one free layer's structure and bands, and the energy to peel it off the crystal", "method": {"name": "r²SCAN+rVV10, with HSE06 for the gap that is marked so", "program": "dft", "known_error": "Layers with moments or a Hubbard U are all but untested against measurement, and in our tests of r²SCAN+rVV10 on others its exfoliation energies lay within the wide scatter of measurements for three crystals and 35% under the one measurement for a fourth, the gaps of 11 monolayers were on average a fifth narrower than tunnelling spectra give on a substrate (which itself narrows them), and the ionisation energies of three dichalcogenides were within 0.15 eV of the usual values on a substrate, so that with the narrow gaps their affinities came out 0.4 to 0.6 eV too large, while wide-gap BN's ionisation energy was 1.5 eV too small. Those tests were all without HSE06."}, "notes": ["The layers touch through hydrogen atoms and may be held by hydrogen bonds, which hold none of the crystals in our tests.", "Here k is in the reciprocal vectors of the layer's cell.", "The f electrons may fill other orbitals in each run in HSE06, which isn't checked, so those gaps are less sure.", "The layer's values leave out spin–orbit coupling.", "The free layer keeps the order of spins that it has within the crystal, and no other was tried.", "The shortest contact between the crystal's layers is H–O.", "The layer was relaxed with about 14 Å of vacuum between its images, keeping its symmetry, and wasn't tested for distortions or unstable vibrations. Its cell is converged to about 0.3% by its stress, with any steps made between relaxations in fixed cells.", "The space group and the ground state are the bulk crystal's, as are the sizes of the errors in the later notes, though their warnings about the method hold for the layer too.", "The remaining notes are on the crystal's structure and ground state.", "r²SCAN leaves the 4f electron of trivalent Ce at the Fermi level, which can make an insulator a metal. A partly filled 4f shell has several states in r²SCAN, and a calculation can end in one that is up to 0.1 eV per atom above the lowest.", "r²SCAN+rVV10 can choose the wrong magnetic order, or give one to a crystal that really has none."], "caution": "Some of these results are doubtful; see the notes after them.", "values": {"exfoliation_energy_meV_per_Å2": 20.1, "exfoliation_energy_meV_per_atom": 24, "layer_band_gap_eV": 0.85, "layer_gap_is_direct": null, "layer_least_direct_gap_within_one_spin_eV": 0.86, "layer_least_direct_gap_at": "k = (0.5, 0)", "layer_band_gap_hse06_eV": 3.18, "layer_ionisation_energy_eV": 3.24, "layer_electron_affinity_eV": 2.38, "layer_magnetic_order": "ferromagnetic", "layer_net_moment_μB_per_formula_unit": 1.0, "layer_thickness_between_outermost_nuclei_Å": 11.71, "layer_strain_when_freed_percent": {"least": -0.1, "greatest": 0.7}, "layer_spacing_in_the_crystal_Å": 8.76, "shortest_contact_between_layers_Å": 1.7}, "structure": {"free_layer": {"layer_group_in_its_standard_setting": "p-1", "cell": {"a": 7.495, "b": 9.691, "gamma": 93.55}, "columns": ["element", "x", "y", "height_Å", "moment_within_its_sphere_μB"], "atoms": [["N", 0.8425, 0.3703, -2.181, 0.0], ["N", 0.1122, 0.2954, -1.764, 0.0], ["N", 0.8878, 0.7046, 1.764, 0.0], ["N", 0.1575, 0.6297, 2.181, 0.0], ["H", 0.4418, 0.2613, -5.855, 0.0], ["H", 0.6297, 0.3468, -5.034, 0.0], ["H", 0.4211, 0.4201, -4.993, 0.0], ["H", 0.5784, 0.9363, -3.183, 0.0], ["H", 0.7064, 0.3613, -2.388, 0.0], ["H", 0.893, 0.1565, -2.295, 0.0], ["H", 0.6978, 0.9532, -1.89, 0.0], ["H", 0.7798, 0.6582, -1.821, 0.0], ["H", 0.3888, 0.4943, -0.971, 0.0], ["H", 0.6112, 0.5058, 0.971, 0.0], ["H", 0.2202, 0.3418, 1.821, 0.0], ["H", 0.3022, 0.0469, 1.89, 0.0], ["H", 0.107, 0.8435, 2.295, 0.0], ["H", 0.2936, 0.6387, 2.388, 0.0], ["H", 0.4216, 0.0637, 3.183, 0.0], ["H", 0.5789, 0.5799, 4.993, 0.0], ["H", 0.3703, 0.6532, 5.034, 0.0], ["H", 0.5582, 0.7387, 5.855, 0.0], ["Ce", 0.3388, 0.1107, -1.218, 0.94], ["Ce", 0.6612, 0.8893, 1.218, 0.94], ["C", 0.4858, 0.3221, -4.99, 0.0], ["C", 0.4379, 0.2472, -3.711, 0.0], ["C", 0.9453, 0.261, -2.106, 0.0], ["C", 0.9489, 0.4853, -1.848, 0.0], ["C", 0.9131, 0.623, -1.693, 0.0], ["C", 0.1195, 0.4375, -1.603, 0.0], ["C", 0.0051, 0.8639, -1.331, 0.0], ["C", 0.0535, 0.716, -1.327, 0.0], ["C", 0.2588, 0.5296, -1.214, 0.0], ["C", 0.2272, 0.6694, -1.083, 0.0], ["C", 0.3795, 0.7574, -0.522, 0.0], ["C", 0.6205, 0.2426, 0.522, 0.0], ["C", 0.7728, 0.3306, 1.083, 0.0], ["C", 0.7412, 0.4703, 1.214, 0.0], ["C", 0.9465, 0.284, 1.327, 0.0], ["C", 0.9949, 0.1361, 1.331, 0.0], ["C", 0.8805, 0.5625, 1.603, 0.0], ["C", 0.0869, 0.377, 1.693, 0.0], ["C", 0.0511, 0.5147, 1.848, 0.0], ["C", 0.0547, 0.739, 2.106, 0.0], ["C", 0.5621, 0.7528, 3.711, 0.0], ["C", 0.5142, 0.6778, 4.99, 0.0], ["O", 0.3382, 0.1384, -3.72, 0.0], ["O", 0.499, 0.2987, -2.612, 0.0], ["O", 0.5979, 0.9903, -2.385, 0.0], ["O", 0.1028, 0.9525, -1.951, 0.0], ["O", 0.8565, 0.8907, -0.815, 0.0], ["O", 0.5294, 0.7076, -0.397, 0.0], ["O", 0.3568, 0.8803, -0.094, 0.0], ["O", 0.6432, 0.1197, 0.094, 0.0], ["O", 0.4706, 0.2924, 0.397, 0.0], ["O", 0.1435, 0.1093, 0.815, 0.0], ["O", 0.8972, 0.0475, 1.951, 0.0], ["O", 0.4021, 0.0097, 2.385, 0.0], ["O", 0.501, 0.7014, 2.612, 0.0], ["O", 0.6618, 0.8616, 3.72, 0.0]], "relaxed_in": "r²SCAN+rVV10"}, "bulk_crystal": {"cell": {"a": 7.449, "b": 8.798, "c": 9.684, "alpha": 86.08, "beta": 86.81, "gamma": 85.96}, "sites": [["N", "2i", 0.1231, 0.3015, 0.2157], ["N", "2i", 0.1403, 0.7543, 0.8597], ["H", "2i", 0.091, 0.7669, 0.6443], ["H", "2i", 0.204, 0.7157, 0.1512], ["H", "2i", 0.2759, 0.7753, 0.8512], ["H", "2i", 0.2865, 0.7228, 0.4554], ["H", "2i", 0.3327, 0.1106, 0.7284], ["H", "2i", 0.3918, 0.4007, 0.0143], ["H", "2i", 0.3698, 0.8858, 0.4456], ["H", "2i", 0.3756, 0.0377, 0.8998], ["H", "2i", 0.4663, 0.8499, 0.1989], ["Ce", "2i", 0.3491, 0.3588, 0.3978], ["C", "2i", 0.017, 0.3469, 0.6425], ["C", "2i", 0.0369, 0.7128, 0.9758], ["C", "2i", 0.0397, 0.7429, 0.7494], ["C", "2i", 0.0638, 0.3497, 0.791], ["C", "2i", 0.073, 0.6966, 0.1151], ["C", "2i", 0.1298, 0.3208, 0.0724], ["C", "2i", 0.2334, 0.3834, 0.838], ["C", "2i", 0.2649, 0.37, 0.9791], ["C", "2i", 0.3834, 0.4434, 0.7465], ["C", "2i", 0.4375, 0.063, 0.797], ["C", "2i", 0.475, 0.0773, 0.2637], ["O", "2i", 0.1215, 0.2717, 0.5612], ["O", "2i", 0.1342, 0.5922, 0.3915], ["O", "2i", 0.3595, 0.4867, 0.619], ["O", "2i", 0.3691, 0.066, 0.3701], ["O", "2i", 0.3821, 0.78, 0.4875], ["O", "2i", 0.4671, 0.5423, 0.2035], ["O", "2i", 0.4872, 0.7923, 0.79]], "relaxed_in": "r²SCAN+rVV10", "starting_structure": "a measured one from the Crystallography Open Database"}}, "ground_state": {"method": "r²SCAN+rVV10", "program": "dft", "energy_above_hull_meV_per_atom": 151, "magnetic_order": "ferromagnetic", "kind_of_order_is_decided_in_this_method": false}, "notes_on_the_results": {"notes": ["The layer changes its shape when it's freed, with atoms moving by up to 1.2 Å.", "The layer's gap comes out indirect, with its valence top at k = (0.5, −0.5) and its conduction bottom at k = (0.5, 0), but by under 0.1 eV, too little for the method to settle.", "In HSE06, by the DFT code, at the same positions and without spin–orbit coupling, the layer's gap is 3.18 eV. The crystal's gap in HSE06 is 3.26 eV.", "The layer keeps about the crystal's gap, which suggests that its f electrons fill the same orbitals. If they don't, the exfoliation energy may be far off.", "The remaining notes are on the crystal's structure and ground state.", "The magnetic order is undecided, since the lowest states are too close to rank with confidence.", "The gap depends on the order: in r²SCAN+rVV10 and on the same k-points, another state, with opposed spins and no net moment, has a gap that is 0.06 eV wider.", "Beside the open 4f shell of trivalent Ce, the gap in r²SCAN+rVV10 usually opens at the 4f levels, and one of this size was typically a third of HSE06's in our tests."]}, "run_times": {"this_property": ["r²SCAN+rVV10 single point, 11 runs (60 atoms, spin-polarised): from 88 s to 3.0 min (both of those: 100 k-points) on 16 vCPUs (AMD EPYC), summing to 23 min.", "r²SCAN+rVV10 relaxation in a fixed cell, 6 runs (60 atoms, spin-polarised): from 3.8 min (20 k-points, cell with vacuum, 11 steps) to 8.7 min (20 k-points, cell with vacuum, 21 steps) on 16 vCPUs (AMD EPYC), summing to 35 min.", "r²SCAN+rVV10 single point with band energies, 2 runs (60 atoms, 20 k-points, spin-polarised, cell with vacuum): 3.2 min (bands at 47 k-points) and 3.9 min (bands at 80 k-points) on 16 vCPUs (AMD EPYC).", "HSE06 single point with band energies, 2 runs (60 atoms, spin-polarised): 25 min (12 k-points, bands at 4 k-points) and 69 min (4 k-points, bands at 2 k-points, cell with vacuum) on 32 vCPUs (AMD EPYC).", "Together these used 67 vCPU-hours."]}}